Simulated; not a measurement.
{"formula": "Sr2Zn4SnGe3", "space_group": "P-4m2", "property": "Bader charges", "method": {"name": "r²SCAN, with Bader's analysis of the density", "program": "our DFT code", "known_error": "In our tests on over 100 crystals, our DFT code's and VASP's mean charges of an element differed by 0.01 e in the median, and by about 0.3 e at most, in perchlorates, where our DFT code's match a calculation with all the electrons."}, "notes": ["Sites are numbered by element in the order of the structure's list, and are given only where an element's atoms differ by 0.05 e or more.", "A Bader charge is not an oxidation state: in a salt it's usually smaller, and in an alloy it also counts how the atoms share the space.", "Our own script averages the atoms' charges, and gives any maximum of the density on a bond between two like atoms of a non-metal or metalloid to those atoms.", "Electrons between the atoms, as in an electride, count as an atom's unless the density has a maximum there.", "The values leave out spin–orbit coupling."], "structure": {"cell": {"a": 4.43, "c": 10.789}, "sites": [["Sr", "2g", 0, 0.5, 0.2384], ["Zn", "1a", 0, 0, 0], ["Zn", "1b", 0.5, 0.5, 0], ["Zn", "2g", 0, 0.5, 0.6435], ["Sn", "1c", 0.5, 0.5, 0.5], ["Ge", "1d", 0, 0, 0.5], ["Ge", "2g", 0, 0.5, 0.8715]], "relaxed_in": "r²SCAN", "starting_structure": "a calculated one from the Alexandria database"}, "values": {"mean_charges_e": {"Sr": 1.39, "Zn": 0.03, "Sn": -0.33, "Ge": -0.86}, "charges_of_unlike_sites_e": {"Zn1": 0.14, "Zn2": 0.13, "Zn3": -0.08, "Ge1": -0.59, "Ge2": -0.99}, "mean_basin_volumes_Å3": {"Sr": 19.3, "Zn": 17.4, "Sn": 27.0, "Ge": 25.5}}, "ground_state": {"method": "r²SCAN", "program": "our DFT code", "energy_above_hull_meV_per_atom": 4, "magnetic_order": "none"}, "run_times": {"this_property": ["Our DFT code, r²SCAN single point with Bader charges (10 atoms, 432 k-points): 33 s on 4 vCPUs (AMD EPYC)."]}}